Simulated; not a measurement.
{"material": "La on In₂AsP(001)", "family": "semiconductors under one contact", "design": {"semiconductor": "In2AsP", "face": "(001)", "contact": "La"}, "name": "La on In₂AsP(001)", "semiconductor": "In2AsP", "semiconductor_face": "(001)", "contact": "La", "contact_structure": "fcc", "contact_space_group": "Fm-3m", "spin": "none, so any magnetic order is left out", "terminating_element": null, "segregated_element": null, "method": "Periodic cells of alternating semiconductor and contact, each with two interfaces and its own orientation of the contact, which takes the strain. The learned potential PET-MAD chose each cell's endings and arrangement. Our DFT code then relaxed all but the semiconductor's middle in r²SCAN (PAW, 480 eV). A barrier joins r²SCAN's Fermi level to the bulk's HSE06 band edges through the electrostatic potential in that middle, with spin–orbit coupling in the valence edge. It and the interface energy are means of the cell's two interfaces. The interface energy is against the bulk semiconductor and the strained contact, whose strain energy is the learned potential's, at the chemical potentials given, which are in the middle of any range that is left free, and against the pure element for any added atoms. That with no reservoir has each cell at the potentials that favour it least, of those that the two crystals allow with the difference between the two mixed elements held as given. A relaxation has settled once its forces are under 0.12 eV/Å and the next step promises under 0.03 eV, or once they are under 0.35 eV/Å and two steps have gained under 0.03 eV.", "check_against_measurements": {"summary": "The calculated electron barriers were compared with 84 published values, for cleanly laid metals and a few silicides on 16 semiconductors, and their difference between two semiconductors under one contact was 0.42 eV off (root mean square), or 0.38 eV without two partly finished cases. Diamond, SiC, GaN and ZnO were then set aside, as their barriers had been 0.6 to 1.2 eV off in separate checks of changing the contact, and on the other eleven it was 0.30 eV off, against 0.58 eV for predicting none, with barriers that were 0.16 eV too low on average, and nearly 0.4 eV on ZnS, ZnTe and CdTe. The difference between two contacts on one III–V crystal was worse than predicting none, and so was that between two nitrides or other such compounds on Si or Ge. On Ge, counting a later comparison, six of the seven contacts that were calculated under 0.35 eV measure 0.49 to 0.60. The ordered alloys, InAs, GaSb, AlSb, AlP, BP, BAs, BeTe, CdSe, the polar faces of CdS, compound contacts on any of these but Si and Ge, hole barriers, interface energies and the effect of changing the face are unchecked.", "properties": {"electron barrier": {"bar": "missed, with an error in a change of 0.42 eV, against a bar of 0.40 and 1.50 for predicting no change, once two partly finished cases are counted", "least_change_taken_as_resolved": "0.45 eV"}}, "failed": {"a barrier's change between two contacts on one III–V crystal": "an error in a change of 0.22 eV, against a bar of 0.40 and 0.17 for predicting no change", "a barrier's change between two nitrides or other such compounds on Si or Ge": "an error in a change of 0.36 eV, against a bar of 0.40 and 0.26 for predicting no change"}}, "notes": ["arsenic's chemical potential is against its layers as r²SCAN relaxed them, which lie much further apart than in grey arsenic", "every interface is clean and at 0 K; the search lets the outer 3 to 4 Å of each crystal mix, which for a reactive metal can take up most or all of the contact, as that may be only 11 Å thick", "the search is short and can miss the lowest arrangement, and the barriers have no image lowering or band bending", "the k-mesh is shifted to leave out the zone's centre, so states at a band's very edge aren't sampled; a negative barrier means that the Fermi level lies in the band, and its size is rough", "VASP supplied the band edges' small steps from the k-mesh to the true extrema, and the spin–orbit shift", "the two mixed elements' chemical potentials differ as the energies of formation of InAs and InP do, or as nearly as the contact allows", "In₂AsP is an ordered crystal, which stands for the alloy with equal parts"], "caution": "Some of these results are doubtful; see the notes after them.", "electron_barrier_eV": -0.45, "hole_barrier_eV": 1.2, "hse06_band_gap_eV": 0.75, "interface_energy_J_per_m2": -3.74, "interface_energy_with_no_reservoir_J_per_m2": -3.41, "values_are": "means over the cells", "cells_without_a_result": 0, "barrier_standard_error_eV": 0.14, "barrier_standard_error_is": "from the 0.14 eV by which such a contact's cells usually scatter", "chemical_potentials_against_the_elements_eV": {"In": -0.37, "As": -0.39, "P": -0.37, "La": 0.0}, "cells": [{"contact_face": "(100)", "contact_strains_percent": [1.7, 1.7], "area_angstrom2": 72.2, "formula": "As22In36La30P22", "electron_barrier_eV": -0.45, "hole_barrier_eV": 1.2, "interface_energy_J_per_m2": -3.74, "rough_electron_barriers_at_the_semiconductors_upper_and_lower_faces_from_the_field_in_its_middle_eV": [-0.35, -0.54], "k_mesh": [4, 4, 1], "largest_force_eV_per_angstrom": 0.066, "relaxation_settled": true, "thickest_mixed_layer_angstrom": 6.7, "contact_atoms": 30, "contact_atoms_over_3.6_angstrom_from_the_semiconductors": 3, "structure_from_the_learned_potential": {"lattice_angstrom": [[8.495, 0.0, 0.0], [0.0, 8.496, 0.0], [-0.052, -1.367, 44.605]], "species": ["La", "La", "La", "P", "P", "La", "La", "P", "P", "La", "La", "La", "P", "As", "La", "La", "In", "In", "In", "In", "As", "As", "As", "As", "In", "In", "In", "In", "P", "P", "P", "P", "In", "In", "In", "In", "As", "As", "As", "As", "In", "In", "In", "In", "P", "P", "P", "P", "In", "In", "In", "In", "As", "As", "As", "As", "In", "In", "In", "In", "P", "P", "P", "P", "In", "In", "In", "In", "As", "As", "As", "As", "In", "In", "In", "In", "P", "P", "P", "P", "In", "In", "In", "In", "La", "La", "La", "La", "La", "As", "As", "La", "P", "As", "La", "As", "La", "La", "La", "As", "La", "La", "La", "La", "La", "La", "La", "La", "La", "La"], "cartesian_positions_angstrom": [[2.298, 2.288, -18.673], [5.765, 4.051, -18.422], [7.127, 0.253, -17.453], [1.419, 8.168, -17.479], [8.263, 2.787, -17.264], [4.145, 7.67, -17.198], [0.436, 5.516, -16.904], [4.432, 2.098, -16.632], [6.192, 5.805, -16.075], [3.521, 4.744, -15.528], [1.769, 1.498, -15.087], [6.614, 2.881, -14.798], [0.652, 4.514, -14.197], [3.786, 7.735, -14.191], [6.333, 6.432, -13.188], [1.957, 6.375, -12.409], [8.363, 0.505, -12.387], [4.245, 3.744, -12.368], [4.136, 0.84, -12.039], [0.159, 3.344, -11.919], [6.415, 4.267, -10.705], [6.292, 8.488, -10.647], [1.992, 0.092, -10.503], [2.271, 4.177, -10.455], [6.372, 6.366, -8.995], [6.366, 2.136, -9.008], [2.126, 6.407, -8.901], [2.126, 2.11, -8.838], [8.495, 6.372, -7.501], [8.495, 2.124, -7.501], [4.247, 6.372, -7.501], [4.247, 2.124, -7.501], [0.0, 0.0, -6.048], [8.495, 4.248, -6.048], [4.247, 0.0, -6.048], [4.247, 4.248, -6.048], [6.371, 8.496, -4.501], [6.371, 4.248, -4.501], [2.124, 8.496, -4.501], [2.124, 4.248, -4.501], [6.371, 6.372, -2.952], [6.371, 2.124, -2.952], [2.124, 6.372, -2.952], [2.124, 2.124, -2.952], [8.495, 6.372, -1.5], [8.495, 2.124, -1.5], [4.247, 6.372, -1.5], [4.247, 2.124, -1.5], [0.0, 0.0, -0.047], [8.495, 4.248, -0.047], [4.247, 0.0, -0.047], [4.247, 4.248, -0.047], [6.371, 8.496, 1.5], [6.371, 4.248, 1.5], [2.124, 8.496, 1.5], [2.124, 4.248, 1.5], [6.371, 6.372, 3.048], [6.371, 2.124, 3.048], [2.124, 6.372, 3.048], [2.124, 2.124, 3.048], [8.495, 6.372, 4.501], [8.495, 2.124, 4.501], [4.247, 6.372, 4.501], [4.247, 2.124, 4.501], [0.0, 0.0, 5.954], [8.495, 4.248, 5.954], [4.247, 0.0, 5.954], [4.247, 4.248, 5.954], [6.371, 8.496, 7.501], [6.371, 4.248, 7.501], [2.124, 8.496, 7.501], [2.124, 4.248, 7.501], [6.331, 6.372, 9.033], [6.333, 2.123, 9.032], [2.15, 6.372, 9.048], [2.147, 2.125, 9.048], [0.017, 6.334, 10.517], [0.015, 2.133, 10.518], [4.209, 6.387, 10.621], [4.212, 2.09, 10.611], [0.616, 8.48, 11.981], [0.626, 4.233, 12.109], [3.616, 4.225, 12.194], [3.598, 8.493, 12.31], [6.392, 6.355, 12.529], [6.389, 2.109, 12.532], [0.359, 8.446, 15.24], [4.459, 4.238, 15.539], [0.364, 4.268, 15.551], [6.671, 2.098, 15.579], [6.632, 6.342, 15.602], [4.515, 8.487, 15.752], [2.43, 6.383, 15.787], [2.324, 2.007, 16.103], [7.323, 1.79, 18.482], [0.389, 4.406, 18.575], [6.338, 5.948, 18.567], [1.961, 6.985, 18.548], [3.012, 2.796, 18.806], [4.687, 0.091, 19.34], [3.948, 6.016, 21.428], [0.438, 4.087, 21.473], [5.308, 2.383, 21.818], [2.452, 0.699, 21.821], [7.201, 7.978, 21.32], [1.065, 6.609, 24.175], [6.451, 5.256, 23.833], [3.039, 3.781, 24.358], [8.182, 1.67, 24.281], [4.975, -0.485, 24.084]]}, "structure_relaxed_in_r2scan": {"lattice_angstrom": [[8.495, 0.0, 0.0], [0.0, 8.496, 0.0], [-0.026, -1.383, 44.842]], "species": ["La", "La", "La", "P", "P", "La", "La", "P", "P", "La", "La", "La", "P", "As", "La", "La", "In", "In", "In", "In", "As", "As", "As", "As", "In", "In", "In", "In", "P", "P", "P", "P", "In", "In", "In", "In", "As", "As", "As", "As", "In", "In", "In", "In", "P", "P", "P", "P", "In", "In", "In", "In", "As", "As", "As", "As", "In", "In", "In", "In", "P", "P", "P", "P", "In", "In", "In", "In", "As", "As", "As", "As", "In", "In", "In", "In", "P", "P", "P", "P", "In", "In", "In", "In", "La", "La", "La", "La", "La", "As", "As", "La", "P", "As", "La", "As", "La", "La", "La", "As", "La", "La", "La", "La", "La", "La", "La", "La", "La", "La"], "cartesian_positions_angstrom": [[2.226, 2.322, -18.754], [5.664, 4.137, -18.538], [7.022, 0.317, -17.704], [1.307, 8.244, -17.576], [8.143, 2.876, -17.458], [4.031, 7.704, -17.343], [0.481, 5.526, -16.906], [4.355, 2.145, -16.762], [6.168, 5.941, -16.318], [3.633, 4.757, -15.411], [1.687, 1.566, -15.192], [6.528, 2.727, -14.918], [0.498, 4.533, -14.203], [3.814, 7.855, -14.287], [6.4, 6.36, -13.451], [2.021, 6.344, -12.497], [8.383, 0.476, -12.422], [4.251, 3.73, -12.385], [4.174, 0.844, -12.06], [0.116, 3.33, -11.917], [6.381, 4.277, -10.692], [6.339, 8.481, -10.669], [2.024, 0.059, -10.528], [2.235, 4.177, -10.461], [6.377, 6.369, -9.02], [6.368, 2.134, -9.047], [2.12, 6.39, -8.918], [2.125, 2.095, -8.875], [8.495, 6.372, -7.501], [8.495, 2.124, -7.501], [4.247, 6.372, -7.501], [4.247, 2.124, -7.501], [0.0, 0.0, -6.048], [8.495, 4.248, -6.048], [4.247, 0.0, -6.048], [4.247, 4.248, -6.048], [6.371, 8.496, -4.501], [6.371, 4.248, -4.501], [2.124, 8.496, -4.501], [2.124, 4.248, -4.501], [6.371, 6.372, -2.952], [6.371, 2.124, -2.952], [2.124, 6.372, -2.952], [2.124, 2.124, -2.952], [8.495, 6.372, -1.5], [8.495, 2.124, -1.5], [4.247, 6.372, -1.5], [4.247, 2.124, -1.5], [0.0, 0.0, -0.047], [8.495, 4.248, -0.047], [4.247, 0.0, -0.047], [4.247, 4.248, -0.047], [6.371, 8.496, 1.5], [6.371, 4.248, 1.5], [2.124, 8.496, 1.5], [2.124, 4.248, 1.5], [6.371, 6.372, 3.048], [6.371, 2.124, 3.048], [2.124, 6.372, 3.048], [2.124, 2.124, 3.048], [8.495, 6.372, 4.501], [8.495, 2.124, 4.501], [4.247, 6.372, 4.501], [4.247, 2.124, 4.501], [0.0, 0.0, 5.954], [8.495, 4.248, 5.954], [4.247, 0.0, 5.954], [4.247, 4.248, 5.954], [6.371, 8.496, 7.501], [6.371, 4.248, 7.501], [2.124, 8.496, 7.501], [2.124, 4.248, 7.501], [6.346, 6.372, 9.046], [6.346, 2.124, 9.047], [2.158, 6.372, 9.076], [2.157, 2.124, 9.077], [0.017, 6.355, 10.527], [0.017, 2.133, 10.53], [4.235, 6.385, 10.619], [4.235, 2.107, 10.615], [0.623, 8.489, 12.034], [0.638, 4.246, 12.126], [3.63, 4.242, 12.206], [3.606, 8.495, 12.32], [6.41, 6.366, 12.566], [6.412, 2.111, 12.574], [0.349, 8.461, 15.355], [4.446, 4.273, 15.613], [0.345, 4.279, 15.578], [6.652, 2.116, 15.578], [6.63, 6.366, 15.603], [4.497, 8.482, 15.884], [2.412, 6.408, 15.777], [2.384, 2.086, 15.946], [7.219, 1.773, 18.557], [0.313, 4.323, 18.581], [6.332, 5.956, 18.611], [1.857, 6.917, 18.625], [2.826, 2.682, 18.839], [4.582, 0.048, 19.308], [3.925, 5.993, 21.457], [0.324, 4.346, 21.535], [5.369, 2.478, 21.756], [2.445, 0.615, 21.799], [7.152, 8.054, 21.233], [0.958, 6.541, 24.317], [6.323, 5.167, 23.835], [3.027, 3.759, 24.224], [8.184, 1.767, 24.31], [5.064, -0.257, 24.096]]}}], "notes_on_the_results": {"notes": ["in cell 1 the two interfaces together are rich in the semiconductor's anions, as the search could choose among a face's endings and add atoms; a real contact with fewer to draw on could have another barrier", "at electron barriers under 0.10 eV the Fermi level is inside r²SCAN's own conduction band, whose electrons may hold the barrier up", "in its cell the two crystals have mixed, so the interface isn't abrupt: the barrier there is that of the mixed layer found, and not of the contact's own crystal and face, and the interface energy includes the heat of that reaction, as far as this thin cell and short search let it go", "the search could add or remove atoms at the chemical potentials given, as if from a reservoir, and the interface energy includes what that gained; had the two crystals been their only source, with pure elements left over or the alloy's proportions shifted, the same cells would give −3.41 J/m², or less if those elements reacted in turn", "along (001) this ordered alloy is a stack of pure planes, and the search tried only three of each face's four endings, so which parent compound's layer meets the contact, and a surplus of up to a plane, may come from that limit or from only a slight preference"]}, "run_times": ["structure search with the learned potential PET-MAD (110 atoms): 609 s on 16 vCPUs (AMD EPYC).", "r²SCAN relaxation in our DFT code (110 atoms): 799 s on 16 vCPUs (AMD EPYC).", "r²SCAN single point in our DFT code (110 atoms): 2,386 s on 16 vCPUs (AMD EPYC)."]}